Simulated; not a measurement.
{"formula": "Ca2CoZnN", "space_group": "P4/mmm", "property": "electric field gradients and quadrupole couplings", "method": {"name": "r²SCAN", "program": "dft", "known_error": "In our tests on 74 crystals, none a known magnet or with a U, 83 quadrupole couplings lay typically 10% from the measured ones, but small ones can be far off, and in four salts with nearly degenerate d orbitals Fe's Mössbauer splittings were mostly 1.6 to 3 times too large."}, "notes": ["The gradients are those of the magnetic state, whose order, uneven filling of the orbitals or slight distortion can give a site a gradient or an asymmetry that the structure's symmetry forbids.", "The remaining notes are on the crystal's structure and ground state.", "r²SCAN can give a metal moments that are too large, or that the real one lacks, and can choose the wrong order.", "r²SCAN puts the magnetic metals Cr, Fe and Co too low in energy beside many of their compounds, so this crystal's energy above the hull may be too high."], "caution": "Some of these results are doubtful; see the notes after them.", "structure": {"cell": {"a": 5.023, "c": 3.554}, "sites": [["Ca", "2e", 0, 0.5, 0.5], ["Co", "1a", 0, 0, 0], ["Zn", "1c", 0.5, 0.5, 0], ["N", "1b", 0, 0, 0.5]], "relaxed_in": "r²SCAN", "starting_structure": "a calculated one from the Alexandria database"}, "values": {"sites": null}, "ground_state": {"method": "r²SCAN", "program": "dft", "energy_above_hull_meV_per_atom": 111, "magnetic_order": "antiferromagnetic"}, "notes_on_the_results": {"notes": ["The gradients are for atoms at rest. Vzz is the tensor's principal value of largest size, in 10²¹ V/m², and η its asymmetry. C_Q is the size of eQVzz/h, for ⁵⁹Co, which has spin 7/2 and Q = +420 mb (Stone, IAEA, INDC(NDS)-0833, 2021). None is given as a value, since a gradient at Co didn't settle.", "The gradient at Co didn't settle, since its Vzz of about +0.08 changes by 0.14 on a coarser mesh of k-points.", "Vzz at other sites: Ca −4.45, Zn −3.13, N −2.40.", "At another element's site that isn't called unsure, a coarser mesh of k-points may change the gradient by up to a quarter, or by 0.04 × 10²¹ V/m² where it is small."]}, "run_times": {"this_property": ["r²SCAN single point with electric field gradients, 2 runs (10 atoms, spin-polarised): 26 s (972 k-points) and 43 s (2,048 k-points) on 16 vCPUs (AMD EPYC)."]}}